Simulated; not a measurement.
{"formula": "Cu2ZnSiSe2S2", "space_group": "Fmm2", "property": "Pockels effect", "method": {"name": "r²SCAN perturbation theory for χ⁽²⁾, the Raman tensors, the Born charges and the vibrations at Γ, in a clamped cell at 0 K and at low optical frequency", "program": "The DFT code, with our own scripts for combining those by Veithen, Gonze and Ghosez's formula", "known_error": "In our tests on three crystals whose gaps in r²SCAN are under 1.5 eV, CdSe's r was 0.9 times the measured one, GaAs's 1.4 times, and CuCl's had the wrong sign."}, "notes": ["r is in Voigt's notation, with x, y and z along a, b and c. Symmetry gives the entries that aren't listed, and all change sign in the inverted crystal.", "Each largest value is over all polarisations of the light and directions of the field. The field's sense, which isn't given, is the one that makes r positive, and its parts' signs follow that.", "A field E changes the refractive index n by −n³rE/2.", "Copper's filled 3d levels lie too high in r²SCAN, which often makes the gap far too narrow, so the electrons' response may be several times too large.", "The remaining notes are on the crystal's structure and ground state.", "r²SCAN puts Cu's and Ag's filled d levels too high, so such a compound's gap is typically 0.6 to 1.1 eV too narrow, and can close."], "values": {"largest_r_pm_per_V": 1.7, "largest_n3r_pm_per_V": 35.9, "largest_n3r_over_the_permittivity_along_the_field_pm_per_V": 3.65, "of_the_largest_r": {"light_polarised": "at θ = 49° from z and φ = 90° from x", "field": "at θ = 54° from z and φ = 90° from x", "electrons_part_pm_per_V": 1.45, "ions_part_pm_per_V": 0.25, "clamped_permittivity_along_the_field": 9.89, "vibrations_that_give_most": [{"frequency_cm-1": 281, "part_pm_per_V": 0.41, "kinetic_energy": "76% on S and 19% on Cu"}, {"frequency_cm-1": 169, "part_pm_per_V": -0.23, "kinetic_energy": "40% on Se, 32% on Cu and 23% on Zn"}, {"frequency_cm-1": 281, "part_pm_per_V": 0.2, "kinetic_energy": "64% on S and 28% on Se"}]}, "r_pm_per_V": {"r42": -1.39, "r23": -1.2, "r51": 1.03, "r33": -0.72, "r13": 0.66}, "electrons_parts_pm_per_V": {"r42": -1.08, "r23": -1.12, "r51": 0.35, "r33": -0.83, "r13": 0.38}, "ions_parts_pm_per_V": {"r42": -0.31, "r23": -0.09, "r51": 0.68, "r33": 0.11, "r13": 0.28}, "refractive_indices_for_light_polarised": {"along a": 2.663, "along b": 2.744, "along c": 2.788}}, "structure": {"cell": {"a": 7.535, "b": 7.652, "c": 10.792}, "sites": [["Cu", "8b", 0.25, 0.25, 0], ["Zn", "4a", 0, 0, 0.2303], ["Si", "4a", 0, 0, 0.7315], ["Se", "8c", 0, 0.2376, 0.8604], ["S", "8d", 0.232, 0, 0.6124]], "relaxed_in": "r²SCAN", "starting_structure": "a calculated one from the Open Quantum Materials Database"}, "ground_state": {"method": "r²SCAN", "program": "dft", "energy_above_hull_meV_per_atom": 14, "magnetic_order": "none"}, "notes_on_the_results": {"notes": ["The electrons' response keeps r²SCAN's own gap, which is about 1.2 eV on its k-mesh, though a mesh can miss the band edges. The cell is clamped, as above its acoustic resonances, so the part that a piezoelectric strain adds is left out.", "The product n³r is largest for about the same light and field as r.", "The ratio of n³r to the clamped permittivity along the field is largest for about the same light and field as r."]}, "run_times": {"this_property": ["r²SCAN DFPT Raman tensors and χ⁽²⁾ with their ground state (8 atoms, 5×5×5 k-mesh, 9×9×9 k-mesh for the density and further k-points of its own for the field's response): 7.2 min on 16 vCPUs (AMD EPYC).", "r²SCAN DFPT Γ-point phonons, permittivity and Born charges with their ground state (8 atoms, 128 k-points, 432-point k-mesh for the density and further k-points of its own for the field's response): 73 s on 16 vCPUs (AMD EPYC).", "Together these used 2.2 vCPU-hours."]}}